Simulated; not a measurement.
{"formula": "RbTiO(PO4)", "space_group": "Pna2_1", "property": "the elastic constants, and the bulk, shear and Young's moduli", "method": {"name": "small strains, starting from the crystal as relaxed in LDA", "program": "our DFT code", "run_in": "LDA", "as_run": ["Our DFT code strained the relaxed crystal, in LDA."], "in_general": "The cell is strained slightly along each independent direction, its atoms are relaxed, and the elastic constants are read from the stresses, in the ground state's own method and magnetic order. The moduli are Hill's means for a dense polycrystal at 0 K. They say how a perfect crystal gives at first, and nothing of when it yields or breaks. Our DFT code, VASP or ABINIT gives the forces and stresses, and our own scripts fit the constants to them. Outside our DFT code they also relax the atoms, and they correct VASP's stress for its cutoff."}, "notes": ["Our DFT code strained the relaxed crystal, in LDA."], "values": {"bulk_modulus_in_GPa": 93, "shear_modulus_in_GPa": 58, "Young's_modulus_in_GPa": 143}, "structure": {"cell": {"a": 12.794, "b": 6.418, "c": 10.467}, "sites": [["Rb", "4a", 0.1073, 0.1897, 0], ["Rb", "4a", 0.1203, 0.7806, 0.2501], ["Ti", "4a", 0.1276, 0.4991, 0.5608], ["Ti", "4a", 0.2463, 0.7614, 0.8107], ["P", "4a", 0.0007, 0.3354, 0.3069], ["P", "4a", 0.18, 0.0029, 0.5543], ["O", "4a", 0.013, 0.4838, 0.4196], ["O", "4a", 0.0123, 0.537, 0.6831], ["O", "4a", 0.0955, 0.806, 0.828], ["O", "4a", 0.099, 0.2003, 0.2874], ["O", "4a", 0.1122, 0.1945, 0.5819], ["O", "4a", 0.1123, 0.8118, 0.5251], ["O", "4a", 0.2201, 0.4614, 0.4249], ["O", "4a", 0.2228, 0.5525, 0.6782], ["O", "4a", 0.2478, 0.4608, 0.1689], ["O", "4a", 0.2479, 0.5412, 0.9382]], "relaxed_in": "LDA", "starting_structure": "a measured one from the Crystallography Open Database"}, "notes_on_the_results": {"notes": ["Elastic constants in GPa (atoms relaxed under strains of about 1%, x along a and y in the plane of a and b): C₁₁ = 177, C₁₂ = 43.8, C₁₃ = 49.9, C₂₂ = 175, C₂₃ = 57.3, C₃₃ = 183, C₄₄ = 58.3, C₅₅ = 57.0, C₆₆ = 46.7.", "A polycrystal, by Hill's mean: bulk modulus 92.9 GPa, shear modulus 57.6 GPa, Young's modulus 143 GPa, Poisson's ratio 0.24."]}, "run_times": {"this_calculation": ["Our DFT code, LDA relaxation in a fixed cell for the elastic constants, 7 runs (64 atoms, 24 k-points): from 45 s (4 steps) to 2.4 min (7 steps) on 16 vCPUs, summing to 11 min."]}}